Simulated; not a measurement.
{"formula": "Mn6O7F5", "space_group": "C2", "property": "Bader charges", "method": {"name": "r²SCAN+U (U = 1.7 eV on Mn), with Bader's analysis of the density", "program": "our DFT code", "known_error": "In our tests on over 100 crystals, our DFT code's and VASP's mean charges of an element differed by 0.01 e in the median, and by about 0.3 e at most, in perchlorates, where our DFT code's match a calculation with all the electrons."}, "notes": ["Sites are numbered by element in the order of the structure's list, and are given only where an element's atoms differ by 0.05 e or more.", "A Bader charge is not an oxidation state: in a salt it's usually smaller, and in an alloy it also counts how the atoms share the space.", "Our own script averages the atoms' charges, and gives any maximum of the density on a bond between two like atoms of a non-metal or metalloid to those atoms.", "The remaining notes are on the crystal's structure and ground state.", "In our tests on oxides, the gap in r²SCAN with a U missed measured ones by 0.5 eV on average, and was about as often too wide as too narrow.", "r²SCAN+U can choose the wrong magnetic order, or give one to a crystal that really has none."], "values": {"mean_charges_e": {"Mn": 1.94, "O": -1.12, "F": -0.75}, "charges_of_unlike_sites_e": {"Mn1": 1.91, "Mn2": 2.09, "Mn3": 1.92, "Mn4": 1.9, "O1": -1.15, "O2": -1.09, "O3": -1.11, "O4": -1.15}, "mean_basin_volumes_Å3": {"Mn": 7.8, "O": 12.4, "F": 11.9}}, "structure": {"cell": {"a": 9.184, "b": 6.28, "c": 7.443, "beta": 115.84}, "sites": [["Mn", "2a", 0, 0, 0], ["Mn", "2b", 0, 0.034, 0.5], ["Mn", "4c", 0.1667, 0.5311, 0.6743], ["Mn", "4c", 0.186, 0.5299, 0.1554], ["O", "2a", 0, 0.7037, 0], ["O", "4c", 0.158, 0.2265, 0.6631], ["O", "4c", 0.1579, 0.8387, 0.6678], ["O", "4c", 0.2195, 0.0199, 0.0537], ["F", "2a", 0, 0.3182, 0], ["F", "4c", 0.0788, 0.5306, 0.3851], ["F", "4c", 0.0931, 0.0338, 0.3193]], "relaxed_in": "r²SCAN+U (U = 1.7 eV on Mn)", "starting_structure": "a calculated one from the Materials Project"}, "ground_state": {"method": "r²SCAN+U", "program": "our DFT code", "energy_above_hull_meV_per_atom": 45, "magnetic_order": "antiferromagnetic"}, "notes_on_the_results": {"notes": ["The remaining notes are on the crystal's structure and ground state.", "Another structure of this formula, one from the Materials Project in space group Cm, lies 18 meV per atom below the crystal."]}, "run_times": {"this_property": ["Our DFT code, r²SCAN+U single point with Bader charges (36 atoms, 96 k-points, spin-polarised): 2.3 min on 16 vCPUs (Intel Xeon)."]}}